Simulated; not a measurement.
{"formula": "CoPd3", "space_group": "Pm-3m", "property": "plasma frequency and Fermi velocity", "method": {"name": "r²SCAN", "program": "The DFT code and BoltzTraP2 26.3.1", "known_error": "In our tests on 28 metals, its plasma frequencies missed the measured ones by 13% in the median and were mostly too high, most of all in the magnets Fe and FeSn, at 1.7 and 2.6 times the measured."}, "notes": ["Those differ slightly, which adds to the error of any difference between the runs, and can by itself fail a check.", "BoltzTraP2 interpolated the bands from 330 irreducible k-points. The sums over the Fermi surface are at 300 K, without spin–orbit coupling. The plasma frequency is Drude's, unscreened. All electrons are taken to have one mean free path λ, which isn't calculated. Correlations that make electrons heavier are left out.", "These are the figures of the magnetic order that is given, and can change much with that order.", "The remaining notes are on the crystal's structure and ground state.", "r²SCAN puts the magnetic metals Cr, Fe and Co too low in energy beside many of their compounds, so one that has been made can seem unstable, most of all where that element is among its competing phases.", "r²SCAN can give a metal moments that are too large, or that the real one lacks, and can choose the wrong order."], "caution": "The crystal's structure or ground state is in some doubt; see the notes after the results.", "values": {"plasma_frequency_eV": 6.14, "rms_fermi_velocity_1e5_m_per_s": 4.96, "resistivity_times_mean_free_path_1e-16_ohm_m2": 8.18, "spin_polarisation_of_current_percent": 28}, "structure": {"cell": {"a": 3.847}, "sites": [["Co", "1a", 0, 0, 0], ["Pd", "3c", 0, 0.5, 0.5]], "relaxed_in": "r²SCAN", "starting_structure": "a calculated one from the Materials Project"}, "ground_state": {"method": "r²SCAN", "program": "dft", "energy_above_hull_meV_per_atom": 30, "magnetic_order": "ferromagnetic"}, "notes_on_the_results": {"notes": ["The mean plasma frequency is 4.91 eV for the majority spin and 3.68 eV for the minority spin, which add in squares. In these sums the two spins have 0.17 and 0.66 states per eV and atom, with root-mean-square velocities of 8.70 and 3.34 × 10⁵ m/s. With one relaxation time, the current's spin polarisation is 28%, in favour of the majority spin.", "The remaining notes are on the crystal's structure and ground state.", "Another structure of this formula, one from Alexandria in space group P4/mmm, lies 25 meV per atom below the crystal."]}, "run_times": {"this_property": ["r²SCAN single point with band energies, 6 runs (4 atoms, 3,456 k-points, spin-polarised): from 20 s (bands at 60 k-points) to 29 s (bands at 330 k-points) on 4 vCPUs (AMD EPYC), summing to 2.4 min.", "r²SCAN single point with band energies, 5 runs (4 atoms, 3,456 k-points, spin-polarised): from 62 s (bands at 320 k-points) to 74 s (bands at 330 k-points) on 4 vCPUs (AMD EPYC), summing to 5.7 min.", "BoltzTraP2, band interpolation and Boltzmann transport, 3 runs (4 atoms): from 20 s (14 bands, 330 irreducible k-points) to 25 s (14 bands, 140 irreducible k-points) on 4 vCPUs (AMD EPYC), summing to 68 s.", "Together these used 37 vCPU-minutes."]}}